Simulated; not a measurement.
{"formula": "ZrNiSn", "space_group": "F-43m", "property": "point defect", "of": {"defect": "Ga on Sn's site"}, "method": {"name": "r²SCAN supercell at one k-point, searched from several starting structures in PBEsol, corrected for its size, and set against HSE06's band edges", "program": "VASP 6.6.1, with our DFT code for the band edges and the permittivity, and pydefect 0.10.1 for the correction", "known_error": "Twenty-four acceptors' levels were 0.26 eV from measured ones on average, and mostly too deep; formation energies were 0.5 eV off for Schottky and Frenkel pairs, nearly all in halides, and a like calculation of neutral oxygen vacancies was 0.8 eV off."}, "notes": ["Charges from +1 to −1 were calculated, in a supercell of 48 atoms whose images lie 10.6 Å apart. There, at one mean-value k-point, away from Γ, VASP relaxed eight defect structures with PBEsol, and then, with r²SCAN, the best at each charge that the defect held. A relaxation stops, often at its first step in the second functional, once it is predicted to gain under 4 meV more in the first or 8 meV in the second, and that gain is counted. One that runs out of steps may have up to 50 meV left. The size correction (after Kumagai and Oba) uses a static permittivity of 25.", "This method can miss carriers that trap themselves on low-spin Co in its oxides, so it may miss one on Ni here, and a shallow level may in truth be deep.", "Only the nearest neighbours are listed, so longer bonds may be left out.", "The remaining notes are on the crystal's structure and ground state.", "In an intermetallic compound, boride, carbide or silicide of a transition metal, the gap in r²SCAN can be too wide as well as too narrow."], "caution": "The crystal's structure or ground state is in some doubt; see the notes after the results.", "values": {"host_band_gap_eV": 0.58, "stable_charges": [0, -1], "transition_levels": [{"charges": "0/-1", "above_valence_band_eV": 0.03, "below_conduction_band_eV": 0.55, "kind": "shallow acceptor"}], "formation_energy_with_fermi_level_at_valence_band_top_eV": {"0": 0.73, "-1": 0.76}, "formation_energy_with_fermi_level_in_mid_gap_eV": 0.47, "growth_for_these_energies": {"favours_the_defect": "most", "chemical_potentials_from_elements_at_0_K_eV": {"Ga": -0.49, "Sn": -0.68}, "in_equilibrium_with": ["solid ZrNiGa from the Materials Project"]}}, "structure": {"cell": {"a": 6.114}, "sites": [["Zr", "4a", 0, 0, 0], ["Ni", "4c", 0.25, 0.25, 0.25], ["Sn", "4b", 0.5, 0.5, 0.5]], "relaxed_in": "r²SCAN", "starting_structure": "a calculated one from the Materials Project"}, "ground_state": {"method": "r²SCAN", "program": "our DFT code", "energy_above_hull_meV_per_atom": 0, "magnetic_order": "none"}, "notes_on_the_results": {"notes": ["Aligned by the mean electrostatic potential, HSE06's valence-band top lies 0.13 eV below r²SCAN's, and its conduction-band bottom 0.14 eV below r²SCAN's, whose gap is 0.59 eV with the supercell's settings. These values leave out spin–orbit coupling, which hardly changes the ground state's gap. Unless it is said below, a deep level stays put while those edges move, so its depth changes by that edge's shift.", "The level (0/−1) is shallow: no deeper state of its hole was found by a search that began in PBEsol, and a hydrogen-like model with a calculated band mass of 1.5 free-electron masses binds it by roughly 0.032 eV.", "At a charge of −1, it has 4 Ni at 2.62 Å and 6 Zr at 2.99 Å, where Sn had 4 Ni at 2.65 Å and 6 Zr at 3.06 Å.", "The remaining notes are on the crystal's structure and ground state.", "Learned potentials relaxed some other structures of this formula and put them higher, and DFT didn't calculate them, so one may still be lower."]}, "run_times": {"this_property": ["Our DFT code, r²SCAN single point (3 atoms, 6×6×6 k-mesh): 6 s on 4 vCPUs (Intel Xeon Platinum 8259CL).", "Our DFT code, HSE06 single point with band energies (3 atoms, 7×7×7 k-mesh, bands at 2 k-points): 11 s on 16 vCPUs (AMD EPYC).", "Our DFT code, r²SCAN single point with band energies (3 atoms, 7×7×7 k-mesh, bands at 4 k-points): 3 s on 4 vCPUs (AMD EPYC 9R45).", "Our DFT code, r²SCAN DFPT Γ-point phonons, permittivity and Born charges with their ground state (3 atoms, 7×7×7 k-mesh, further k-points of its own for the field's response): 17 s on 4 vCPUs (Intel Xeon Platinum 8488C).", "pydefect, finite-size charge corrections, 7 runs: 2 to 3 s each on 4 vCPUs (Intel Xeon), summing to 16 s.", "Its runs, timed or not, include those on the perfect crystal, and any on an element, but not those behind its hull of competing phases."]}}